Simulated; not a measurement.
{"series": "Core levels after adsorption of the disubstituted silanes, SiH2X2, on Si(100)-(2×1), with one NH₂ and one H on each dimer, and every NH₂ on the same side of the row", "what_changes": "the group X", "about": "These values are gathered from the members' own records, and the series may have further members that aren't given here. A pair of members is compared in the methods that have both. The methods disagree on it if two put it in opposite orders, each by more than any stated margin, and it's otherwise too close to tell if one is within that margin. Signs are counted likewise. A percentage is null where the mean size is within the margin. Agreement between methods doesn't show that they're right.", "quantities": [{"quantity": "Si 2p3/2 binding energy from the clean face's vacuum level, in eV", "methods_and_checks": ["Plane-wave PAW DFT in VASP 6.6.1, as the difference of total energies with and without a core hole, corrected on a surface for the hole's periodic images. Each functional takes the same structure, which r²SCAN+rVV10 in our DFT code relaxed, mostly from a learned potential's proposal. Each element's binding energies are tied to one measured line, so the functionals' agreement on their size shows little, and it's their changes between members that test them. The runs have a frozen core, and on our test molecules r²SCAN's 2p shifts of Al, Si, P and S were on average 6 to 7% larger than all-electron PySCF's, by up to 0.6 eV, and some metals' were off by as large a share or more. A small shift whose initial- and final-state parts nearly cancel can be off by a larger one. A member with unlike atoms of an element gives the sort that its note names. Unless the quantity names an element, that atom can be of another element from one member to the next, as the one that binds comes first. Outside metals each face has its own zero, its vacuum level, so a change of binding energy between faces includes that of their potentials, and spectra wouldn't show it as it stands. Members can differ in their site and coverage, and their own records have the known errors."], "members": [{"member": "SiH2Cl2", "note": "2p3/2 of Si in SiH2Cl2, bonded to 2 H and 2 Cl, and to N of the surface; its sort is unchecked against measurements", "r²SCAN": 106.01, "HSE06": 106.09, "PBEsol": 105.83}, {"member": "SiH2I2", "note": "2p3/2 of Si in SiH2I2, bonded to 2 H and 2 I, and to N of the surface; its sort is unchecked against measurements", "r²SCAN": 105.49, "HSE06": 105.6, "PBEsol": 105.38}], "agreement": {"margin": 0.1, "all methods": {"on_each_member's_sign": {"agree": 2, "disagree": 0}, "on_each_pair's_order": {"agree": 1, "disagree": 0}}, "HSE06 against r²SCAN": {"on_each_member's_sign": {"agree": 2, "disagree": 0}, "on_each_pair's_order": {"agree": 1, "disagree": 0}, "mean_difference": 0.095, "mean_absolute_difference_as_percent_of_the_mean_size": 0.1, "mean_absolute_difference_in_changes_between_members_as_percent_of_their_mean_size": 5.8}, "PBEsol against r²SCAN": {"on_each_member's_sign": {"agree": 2, "disagree": 0}, "on_each_pair's_order": {"agree": 1, "disagree": 0}, "mean_difference": -0.145, "mean_absolute_difference_as_percent_of_the_mean_size": 0.1, "mean_absolute_difference_in_changes_between_members_as_percent_of_their_mean_size": 13.5}}}, {"quantity": "shift of the named atom's line from the free molecule's, in eV", "methods_and_checks": ["Plane-wave PAW DFT in VASP 6.6.1, as the difference of total energies with and without a core hole, corrected on a surface for the hole's periodic images. Each functional takes the same structure, which r²SCAN+rVV10 in our DFT code relaxed, mostly from a learned potential's proposal. Each element's binding energies are tied to one measured line, so the functionals' agreement on their size shows little, and it's their changes between members that test them. The runs have a frozen core, and on our test molecules r²SCAN's 2p shifts of Al, Si, P and S were on average 6 to 7% larger than all-electron PySCF's, by up to 0.6 eV, and some metals' were off by as large a share or more. A small shift whose initial- and final-state parts nearly cancel can be off by a larger one. A member with unlike atoms of an element gives the sort that its note names. Unless the quantity names an element, that atom can be of another element from one member to the next, as the one that binds comes first. Outside metals each face has its own zero, its vacuum level, so a change of binding energy between faces includes that of their potentials, and spectra wouldn't show it as it stands. Members can differ in their site and coverage, and their own records have the known errors."], "members": [{"member": "SiH2Cl2", "note": "2p3/2 of Si in SiH2Cl2, bonded to 2 H and 2 Cl, and to N of the surface; counted from free SiH2Cl2's Si bonded to 2 H and 2 Cl; its sort is unchecked against measurements", "r²SCAN": -2.84, "HSE06": -2.79, "PBEsol": -2.91}, {"member": "SiH2I2", "note": "2p3/2 of Si in SiH2I2, bonded to 2 H and 2 I, and to N of the surface; counted from free SiH2I2's Si bonded to 2 H and 2 I; its sort is unchecked against measurements", "r²SCAN": -2.53, "HSE06": -2.47, "PBEsol": -2.59}], "agreement": {"margin": 0.1, "all methods": {"on_each_member's_sign": {"agree": 2, "disagree": 0}, "on_each_pair's_order": {"agree": 1, "disagree": 0}}, "HSE06 against r²SCAN": {"on_each_member's_sign": {"agree": 2, "disagree": 0}, "on_each_pair's_order": {"agree": 1, "disagree": 0}, "mean_difference": 0.055, "mean_absolute_difference_as_percent_of_the_mean_size": 2.0, "mean_absolute_difference_in_changes_between_members_as_percent_of_their_mean_size": 3.2}, "PBEsol against r²SCAN": {"on_each_member's_sign": {"agree": 2, "disagree": 0}, "on_each_pair's_order": {"agree": 1, "disagree": 0}, "mean_difference": -0.065, "mean_absolute_difference_as_percent_of_the_mean_size": 2.4, "mean_absolute_difference_in_changes_between_members_as_percent_of_their_mean_size": 3.2}}}]}